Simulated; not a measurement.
{"formula": "YbNi4P2", "space_group": "P4_2/mnm", "property": "electric field gradients and quadrupole couplings", "method": {"name": "r²SCAN", "program": "our DFT code", "known_error": "In our tests on 74 crystals, 83 quadrupole couplings of various elements lay typically 10% from the measured ones, and within 25% four times in five, though small ones can be far off."}, "notes": ["The gradients are for atoms at rest. Vzz is the tensor's principal value of largest size. A coupling is the size of eQVzz/h, for the isotope's tabulated quadrupole moment Q (Stone, IAEA, INDC(NDS)-0833, 2021).", "Spin–orbit coupling is left out, which can move the gradients at and beside Yb. In our tests it moved some heavy elements' by next to nothing, and Bi's in Bi₂Se₃ by over half.", "The gradient at Ni is less sure than the known error says. In our repeats of gradients over 0.3 × 10²¹ V/m² that passed our other checks, our DFT code's and VASP's sizes differed by over a quarter at 17 of 48 sites of Ni and 12 of 44 of Ir, against 4% of all others.", "The remaining notes are on the crystal's structure and ground state.", "r²SCAN binds trivalent Yb too weakly, by about 0.6 eV for each Yb atom beyond its usual error, and divalent YbCl₂ by 0.4, in our tests against measurement. It also puts Yb's filled 4f levels too high, which narrows the gap of a compound of divalent Yb or closes it."], "caution": "Some of these results are doubtful; see the notes after them.", "values": {"sites": {"Yb": {"Vzz_1e21_V_per_m2": null}, "Ni": {"Vzz_1e21_V_per_m2": -1.85, "asymmetry": 0.4, "Vzz_axis": "at right angles to c", "isotope": "61Ni", "quadrupole_coupling_size_MHz": 7.26, "highest_NQR_line_MHz": 3.72}, "P": {"Vzz_1e21_V_per_m2": 2.14, "asymmetry": 0.64}}}, "structure": {"cell": {"a": 7.039, "c": 3.541}, "sites": [["Yb", "2a", 0, 0, 0], ["Ni", "8i", 0.1644, 0.5831, 0], ["P", "4f", 0.2784, 0.2784, 0]], "relaxed_in": "r²SCAN", "starting_structure": "a measured one from the Crystallography Open Database"}, "ground_state": {"method": "r²SCAN", "program": "our DFT code", "energy_above_hull_meV_per_atom": 0, "magnetic_order": "none"}, "notes_on_the_results": {"notes": ["In 10²¹ V/m², Vzz comes out as −6.56 (asymmetry 0.54) at Yb. That isn't given as a value, since the f shell may be partly filled, and this calculation can't be relied on for which of its orbitals are filled.", "By Löwdin's projections, Ni's d orbitals hold 8.87 electrons, and dxy + dx²−y² − (dxz + dyz)/2 − dz² is −0.09, with z along the axis of Vzz. These counts move charge from anions to cations, so they compare only between sites with like neighbours, and to about 0.03 electron. A positive imbalance makes Vzz more positive, but uneven p orbitals, which aren't counted, often outweigh it.", "At P, a coarser mesh of k-points may change the gradient by up to a quarter, or by 0.04 × 10²¹ V/m² where it is small.", "The remaining notes are on the crystal's structure and ground state.", "Spin–orbit coupling takes the ground state's density of states at the Fermi level from 0.82 to 1.04 per eV per atom. So large a change may come from a sharp peak, and is then unreliable."]}, "run_times": {"this_property": ["Our DFT code, r²SCAN single point with electric field gradients (14 atoms, 1,078 k-points): 24 s on 16 vCPUs (AMD EPYC).", "Our DFT code, r²SCAN single point with electric field gradients (14 atoms, 504 k-points): 44 s on 4 vCPUs (AMD EPYC).", "Our DFT code, r²SCAN single point (14 atoms, 504 k-points): 49 s on 4 vCPUs (AMD EPYC).", "Together these used 13 vCPU-minutes."]}}